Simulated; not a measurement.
{"formula": "Sr3Ru4Ge4", "space_group": "I-43m", "property": "plasma frequency and Fermi velocity", "method": {"name": "r²SCAN", "program": "The DFT code and BoltzTraP2 26.3.1", "known_error": "In our tests on 28 metals, its plasma frequencies missed the measured ones by 13% in the median and were mostly too high, most of all in the magnets Fe and FeSn, at 1.7 and 2.6 times the measured."}, "notes": ["BoltzTraP2 interpolated the bands from 104 irreducible k-points. The sums over the Fermi surface are at 300 K, without spin–orbit coupling. The plasma frequency is Drude's, unscreened. All electrons are taken to have one mean free path λ, which isn't calculated. Correlations that make electrons heavier are left out."], "values": {"plasma_frequency_eV": 1.92, "rms_fermi_velocity_1e5_m_per_s": 2.9, "resistivity_times_mean_free_path_1e-16_ohm_m2": 39.8}, "structure": {"cell": {"a": 7.705}, "sites": [["Sr", "6b", 0, 0.5, 0.5], ["Ru", "8c", 0.1294, 0.1294, 0.1294], ["Ge", "8c", 0.3142, 0.3142, 0.3142]], "relaxed_in": "r²SCAN", "starting_structure": "a calculated one, made by putting other elements into a structure from the Materials Project or the Crystallography Open Database and relaxing it with the learned potential PET-OMat"}, "ground_state": {"method": "r²SCAN", "program": "dft", "energy_above_hull_meV_per_atom": 29, "magnetic_order": "none"}, "notes_on_the_results": {"notes": ["On their own k-mesh, these sums have 0.35 states per eV and atom at the Fermi level."]}, "run_times": {"this_property": ["r²SCAN single point with band energies, 2 runs (11 atoms, 6×6×6 k-mesh): 19 s (bands at 20 k-points) and 28 s (bands at 47 k-points) on 4 vCPUs (AMD EPYC).", "r²SCAN single point with band energies, 3 runs (11 atoms, 6×6×6 k-mesh): from 10 s (bands at 104 k-points) to 47 s (bands at 320 k-points) on 16 vCPUs (AMD EPYC), summing to 96 s.", "BoltzTraP2, band interpolation and Boltzmann transport, 3 runs (11 atoms, 6 bands): from 3 s (20 irreducible k-points) to 4 s (104 irreducible k-points) on 4 vCPUs (AMD EPYC), summing to 10 s.", "Together these used 29 vCPU-minutes."]}}